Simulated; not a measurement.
{"formula": "Cs3Sr4F12", "space_group": "Im-3", "property": "relaxed structure and formation energy", "method": {"name": "r²SCAN", "program": "dft", "known_error": "On oxides and halides in our tests, it missed measured formation enthalpies by 0.07 eV per atom and volumes by 1% on average. Its competing phases and elements may have used any of our builds. Put on one zero, their energies agreed within 0.13 meV per atom in nine of ten, but about one magnetic run in fifty ended in another state."}, "notes": ["A learned potential took the relaxation's first steps, and DFT finished it. No distortion of lower symmetry was looked for, except any that an order of spins or orbitals brings, so the crystal may be unstable against one.", "The hull is built from a list of measured and predicted phases of these elements, in the same method. Most of those were relaxed by a learned potential and then loosely by DFT, which in a few left the potential's cell as it was.", "The states at the Fermi level are averaged over about 0.1 eV.", "The formation energy is relative to bcc Cs, fcc Sr (ferromagnetic in r²SCAN, unlike the real metal; the moments lower that metal by about 8 meV per Sr atom) and F₂ molecules.", "Our list of phases has no other structure of this formula, so none was compared.", "r²SCAN can give a metal moments that are too large, or that the real one lacks, and can choose the wrong order."], "caution": "Some of these results are doubtful; see the notes after them.", "structure": {"cell": {"a": 9.541}, "sites": [["Cs", "6b", 0, 0.5, 0.5], ["Sr", "8c", 0.25, 0.25, 0.25], ["F", "24g", 0, 0.2467, 0.2801]], "relaxed_in": "r²SCAN", "before_relaxation": {"source": "a calculated one from the Alexandria database", "space_group": "Im-3", "cell": {"a": 9.656}, "sites": [["Cs", "6b", 0, 0.5, 0.5], ["Sr", "8c", 0.25, 0.25, 0.25], ["F", "24g", 0, 0.2449, 0.2792]]}}, "values": {"formation_energy_eV_per_atom": -3.499, "energy_above_hull_meV_per_atom": 104, "cohesive_energy_eV_per_atom": 4.54, "band_gap_eV": 0.0, "states_at_fermi_level_per_eV_per_atom": 1.04, "unenhanced_sommerfeld_coefficient_mJ_per_K2_per_mol_of_atoms": 2.45, "density_g_per_cm3": 3.74, "volume_Å3_per_atom": 22.86, "magnetic_order": "ferromagnetic", "kind_of_order_is_decided_in_this_method": false, "net_moment_μB_per_formula_unit": 1.0, "dimensions_of_bonding": 3, "is_polar": false, "nearest_neighbours_Å": {"Sr–F": 2.4, "Cs–F": 3.15}, "neighbours": {"Cs": "12 F (4 at 3.15, 4 at 3.20 and 4 at 3.60 Å) [CsF₁₂ cuboctahedron]", "Sr": "6 F at 2.40 Å [SrF₆ octahedron, angles 84 to 96°]", "F": "2 Sr at 2.40 Å (166° apart) and 3 Cs (1 at 3.15, 1 at 3.20 and 1 at 3.60 Å)"}, "lowest_mixture_of_other_formulas": [{"formula": "SrF2", "space_group": "Fm-3m", "share_of_atoms": 0.632, "formation_energy_eV_per_atom": -4.24, "structure_is_from": "the Materials Project"}, {"formula": "CsF", "space_group": "Fm-3m", "share_of_atoms": 0.21, "formation_energy_eV_per_atom": -2.856, "structure_is_from": "the Materials Project"}, {"formula": "CsF2", "space_group": "I4/mmm", "share_of_atoms": 0.158, "formation_energy_eV_per_atom": -2.049, "structure_is_from": "Alexandria"}], "energy_above_that_mixture_meV_per_atom": 104}, "notes_on_the_results": {"notes": ["Through its 6 F, Sr shares corners with 6 Sr (Sr–F–Sr 166°). That count leaves out Cs.", "The magnetic order is undecided, since the lowest states are too close to rank with confidence.", "The crystal's carriers and moments are those of holes in its anions' p bands. A functional without exact exchange spreads such holes too far, and so can a hybrid on the same symmetric structure. A real crystal would probably trap them, on single anions or in bonds between two, and not be a magnetic metal."]}, "run_times": {"relaxation_and_ground_state": ["The learned potential PET-MAD, first guess at the structure, which DFT may not use (19 atoms): 13 s on 4 vCPUs (AMD EPYC).", "r²SCAN single point, 5 runs (19 atoms): from 7 s (4×4×4 k-mesh, light settings) to 25 s (4×4×4 k-mesh, spin-polarised, light settings) on 4 vCPUs (Intel Xeon), summing to 74 s.", "r²SCAN single point, 7 runs (spin-polarised): from 11 s (38 atoms, 32 k-points, light settings) to 25 s (19 atoms, 4×4×4 k-mesh, light settings) on 16 vCPUs, summing to 2.0 min.", "r²SCAN relaxation (19 atoms, 5×5×5 k-mesh, spin-polarised, 4 steps): 17 s on 16 vCPUs (Intel Xeon).", "r²SCAN single point with band energies, 2 runs (19 atoms, 6×6×6 k-mesh, spin-polarised): 9 s (bands at 35 k-points) and 27 s (bands at 16 k-points) on 16 vCPUs.", "Together these used 53 vCPU-minutes."]}}